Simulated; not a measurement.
{"formula": "BeIBr", "space_group": "Ima2", "property": "effective masses", "method": {"name": "r²SCAN+rVV10 without spin–orbit coupling or phonons, as the bare bands' conductivity masses, averaged over each edge's carriers at 300 K", "program": "The DFT code and BoltzTraP2 26.3.1", "known_error": "In our tests against HSE06 with spin–orbit coupling, r²SCAN's mean masses were 8% off for the electrons of 12 semiconductors and 13% off for the holes of nine, which were mostly too light."}, "notes": ["A carrier's mass is the harmonic mean over directions.", "The distance to the next band is the least at one k-point, among the states within 0.1 eV of the edge.", "Spin–orbit coupling on its heavy atoms can change the masses markedly.", "Coordinates of k are in the reciprocal axes of the conventional cell.", "The remaining notes are on the crystal's structure and ground state.", "The gap of a halide in r²SCAN+rVV10 is typically 25 to 35% too narrow, by our tests.", "With spin–orbit coupling a gap in r²SCAN+rVV10 is usually too narrow, so it needn't be nearer the real one than the gap without."], "caution": "Some of these results are doubtful; see the notes after them.", "structure": {"cell": {"a": 5.757, "b": 5.914, "c": 10.799}, "sites": [["Be", "4a", 0, 0, 0], ["I", "4b", 0.25, 0.2379, 0.1239], ["Br", "4b", 0.25, 0.6942, 0.3896]], "relaxed_in": "r²SCAN+rVV10", "starting_structure": "a calculated one from the Open Quantum Materials Database"}, "values": {"electron_mass_mₑ": 0.71, "electron_masses_by_direction_mₑ": {"along b": 0.64, "along a": 0.68, "along c": 0.86}, "electron_density_of_states_mass_mₑ": 1.5, "effective_density_of_conduction_states_at_300_K_per_cm3": 4.4e+19, "conduction_bottom_at": "Γ", "distance_to_the_next_conduction_band_eV": 0.1, "hole_mass_mₑ": 2.8, "hole_masses_by_direction_mₑ": {"along a": 1.5, "along b": 3.8, "along c": 7.1}, "hole_density_of_states_mass_mₑ": 3.0, "effective_density_of_valence_states_at_300_K_per_cm3": 1.3e+20, "valence_top_at": "zone-boundary point k = (0, 0, 1)", "distance_to_the_next_valence_band_eV": 0.18}, "ground_state": {"method": "r²SCAN+rVV10", "program": "dft", "energy_above_hull_meV_per_atom": 13, "magnetic_order": "none"}, "notes_on_the_results": {"notes": ["HSE06 puts the conduction bottom near k = (0.15, 0, 1), so the electrons' masses may differ from these.", "With spin–orbit coupling the conduction bottom is at a point near k = (0.14, 0, 1), so the electrons' masses may differ from these."]}, "run_times": {"this_property": ["r²SCAN+rVV10 single point with band energies, 3 runs (6 atoms, 72 k-points): from 8 s (bands at 1 k-point) to 11 s (bands at 58 k-points) on 4 vCPUs (Intel Xeon), summing to 28 s.", "r²SCAN+rVV10 single point with band energies, 4 runs (6 atoms, 72 k-points): from 8 s (bands at 251 k-points) to 16 s (bands at 320 k-points) on 16 vCPUs (Intel Xeon), summing to 45 s.", "BoltzTraP2, band interpolation and Boltzmann transport (6 atoms, 5 bands, 572 irreducible k-points): 23 s on 4 vCPUs (AMD EPYC).", "Together these used 15 vCPU-minutes."]}}